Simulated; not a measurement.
{"formula": "Zn5Al2S8", "space_group": "I-4m2", "property": "Seebeck coefficient against doping and temperature", "of": {"carriers": "holes"}, "method": {"name": "Boltzmann equation at a constant relaxation time, on r²SCAN's bands with spin–orbit coupling", "program": "The DFT code and BoltzTraP2 26.3.1", "known_error": "In our only tests with gaps over 1 eV in r²SCAN, on three oxides and TiCoSb, whose gaps reach 2.2 eV, it fell short of all 14 measured coefficients, typically by a third."}, "notes": ["BoltzTraP2 interpolated the bands from 94 k-points that symmetry leaves distinct, and misses further points near the edges by about 2 meV.", "Each mass is that of one parabolic band with as many holes and the same conductivity or Seebeck coefficient.", "The values without an axis are for grains of all orientations side by side.", "While one sign of carrier conducts, the coefficient depends on how the relaxation time changes with energy, and not on its length. The second set of values has scattering in proportion to the density of states, which in doped crystals missed measurements by more, nearly always falling short, and sometimes had the wrong sign.", "Doping only moves the Fermi level in the static crystal's bands, which is crude at 10²¹ per cm³. Phonon drag and polarons are left out, and whether the crystal can be so doped or so heated isn't calculated.", "The remaining notes are on the crystal's structure and ground state.", "The gap in r²SCAN is typically 20 to 30% too narrow, by our tests."], "caution": "Some of these results are doubtful; see the notes after them.", "structure": {"cell": {"a": 7.563, "c": 10.525}, "sites": [["Zn", "2a", 0, 0, 0], ["Zn", "8h", 0.2377, 0.7377, 0.25], ["Al", "4f", 0, 0.5, 0.0085], ["S", "8i", 0.2446, 0, 0.6147], ["S", "8i", 0.2554, 0, 0.1247]], "relaxed_in": "r²SCAN", "starting_structure": "a calculated one, made by putting other elements into a structure from the Materials Project or the Crystallography Open Database and relaxing it with the learned potential PET-OMat"}, "values": {"net_doping_per_cm3": [1e+18, 1e+19, 1e+20, 1e+21], "seebeck_coefficient_microvolt_per_K": {"300 K": [652, 455, 271, 119], "600 K": [760, 562, 365, 177], "900 K": [798, 600, 402, 206]}, "seebeck_coefficient_with_scattering_by_density_of_states_microvolt_per_K": {"300 K": [509, 315, 150, 59], "600 K": [670, 472, 282, 135], "900 K": [754, 555, 360, 187]}, "seebeck_coefficient_by_axis_microvolt_per_K": {"a": {"300 K": [645, 448, 263, 114], "600 K": [756, 558, 361, 176], "900 K": [799, 601, 403, 208]}, "c": {"300 K": [662, 466, 281, 126], "600 K": [765, 567, 370, 179], "900 K": [797, 599, 401, 203]}}, "conductivity_over_relaxation_time_1e18_per_ohm_m_s": {"300 K": [0.016, 0.16, 1.6, 14], "600 K": [0.014, 0.14, 1.3, 12], "900 K": [0.012, 0.12, 1.2, 11]}, "conductivity_over_relaxation_time_by_axis_1e18_per_ohm_m_s": {"a": {"300 K": [0.014, 0.14, 1.4, 12], "600 K": [0.011, 0.11, 1.1, 10], "900 K": [0.0096, 0.096, 0.95, 9.0]}, "c": {"300 K": [0.021, 0.2, 2.0, 20], "600 K": [0.018, 0.18, 1.8, 17], "900 K": [0.016, 0.16, 1.6, 15]}}, "fermi_level_below_the_valence_band_top_eV": {"300 K": [-0.11, -0.05, 0.01, 0.1], "600 K": [-0.31, -0.19, -0.07, 0.07], "900 K": [-0.53, -0.35, -0.17, 0.03]}, "conductivity_mass_in_electron_masses": {"300 K": [1.7, 1.7, 1.8, 2.0], "600 K": [2.1, 2.1, 2.1, 2.3], "900 K": [2.4, 2.4, 2.4, 2.6]}, "seebeck_mass_in_electron_masses": {"300 K": [3.4, 3.5, 3.7, 4.5], "600 K": [3.9, 3.9, 4.0, 3.9], "900 K": [3.5, 3.5, 3.5, 3.4]}, "highest_power_factor_over_relaxation_time_1e10_W_per_m_K2_s": {"300 K": 21, "600 K": 39, "900 K": 46}, "doping_at_that_power_factor_per_cm3": {"300 K": 9e+20, "600 K": 1e+21, "900 K": 1e+21}, "seebeck_coefficient_at_that_power_factor_microvolt_per_K": {"300 K": 128, "600 K": 177, "900 K": 206}, "gap_of_these_bands_eV": 2.94}, "ground_state": {"method": "r²SCAN", "program": "dft", "energy_above_hull_meV_per_atom": 28, "magnetic_order": "none"}, "notes_on_the_results": {"notes": ["The bands have a gap of 2.94 eV, against a gap of 2.95 eV without spin–orbit coupling.", "Within 0.3 eV of their top, the valence bands have maxima at Γ (one valley), at Γ (one valley, 0.03 eV lower) and at Γ (one valley, 0.09 eV lower).", "The highest power factor is sought among the dopings of 10¹⁷ to 10²¹ per cm³ that give the coefficient the carriers' own sign, and leave the Fermi level within 0.5 eV of the gap. At 600 and 900 K it is still rising at one of those limits."]}, "run_times": {"this_property": ["r²SCAN+SOC single point with band energies, 3 runs (15 atoms, 3×3×3 k-mesh): from 16 s (bands at 18 k-points) to 48 s (bands at 69 k-points) on 16 vCPUs (Intel Xeon), summing to 84 s.", "BoltzTraP2, band interpolation and Boltzmann transport (15 atoms, 34 bands, 94 irreducible k-points): 6 s on 4 vCPUs (Intel Xeon).", "BoltzTraP2, band interpolation and search for valleys (15 atoms, 34 bands, 94 irreducible k-points): 2 s on 4 vCPUs (Intel Xeon).", "Together these used 23 vCPU-minutes."]}}